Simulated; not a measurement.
{"formula": "PtSeS", "space_group": "P3m1", "property": "electronic permittivity and Born charges", "method": {"name": "HSE06 perturbation theory, with the ions held, on the structure from r²SCAN+rVV10", "program": "dft", "known_error": "In our tests of HSE06 on 19 crystals without moments, the electronic permittivity was typically 2% from the measured one, and at worst 35% too low."}, "notes": ["The indices and the reflectance, at normal incidence, hold well below the gap and above the vibrations, and the polarisability is by Clausius and Mossotti's relation. A single permittivity is a mean over directions, and the single index and the reflectance follow from the mean electronic permittivity. The principal indices are listed lowest first, and the birefringence is their spread.", "Tensors have x along a and y in the plane of a and b, and a Born tensor is that of the atom at its site's listed position, with a row for each direction of the field.", "The structure's stability wasn't tested in HSE06.", "The values leave out spin–orbit coupling."], "caution": "Some of these results are doubtful; see the notes after them.", "structure": {"cell": {"a": 3.641, "c": 5.179}, "sites": [["Pt", "1a", 0, 0, 0], ["Se", "1b", "1/3", "2/3", 0.256], ["S", "1c", "2/3", "1/3", 0.7678]], "relaxed_in": "r²SCAN+rVV10", "starting_structure": "a calculated one from the Materials Project"}, "values": {"electronic_permittivity": 15.9, "refractive_index": 3.99, "principal_refractive_indices": [3.225, 4.324, 4.324], "birefringence": 1.099, "reflectance_below_the_gap": 0.359, "electronic_polarisability_Å3_per_formula_unit": 11.8, "electronic_permittivity_tensor": [[18.7, 0, 0], [0, 18.7, 0], [0, 0, 10.4]], "born_charges_e": [{"site": "Pt", "mean": 2.15, "tensor": [[3.34, 0, 0], [0, 3.34, 0], [0, 0, -0.24]]}, {"site": "Se", "mean": -0.47, "tensor": [[-0.99, 0, 0], [0, -0.99, 0], [0, 0, 0.56]]}, {"site": "S", "mean": -1.67, "tensor": [[-2.35, 0, 0], [0, -2.35, 0], [0, 0, -0.32]]}]}, "ground_state": {"method": "r²SCAN+rVV10", "program": "dft", "energy_above_hull_meV_per_atom": 11, "magnetic_order": "none"}, "notes_on_the_results": {"notes": ["Where the gap without exact exchange is narrow or closed, as it is here, HSE06's electronic permittivity can be far off.", "The remaining notes are on the crystal's structure and ground state.", "In r²SCAN+rVV10, a gap as narrow as this crystal's is often half the real one, or less."]}, "run_times": {"this_property": ["HSE06 single point (3 atoms, 144 k-points): 9 s on 16 vCPUs (AMD EPYC).", "HSE06 DFPT permittivity and Born charges with their ground state (3 atoms, 144 k-points, 1,568-point k-mesh for the field's response in a reduced basis, 4×4×4 k-mesh for the exact exchange in that response): 5.1 min on 32 vCPUs (AMD EPYC).", "Together these used 2.8 vCPU-hours."]}}